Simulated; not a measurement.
{"formula": "HfZrO4", "space_group": "P-1", "property": "a dopant's or impurity's charge states, levels and formation energy", "of": {"defect": "Ag on Zr's site"}, "series": ["Guests on Zr's site in HfZrO4 (P-1)", "Ag on Zr's site in different crystals"], "results": {"r²SCAN": {"method": {"name": "r²SCAN supercell at one k-point, searched from several starting structures in PBEsol, corrected for its size, and set against HSE06's band edges, with the energies of the states that are stable or nearly so from a larger supercell of 144 atoms", "program": "VASP 6.6.1 for the supercells and the alignment of the band edges, and our DFT code for the host's permittivities, gap in HSE06 and competing phases, with our own scripts for the search, the relaxations and the size correction", "known_error": "As it's run here, against 33 measured levels of 4d and 5d metals on a site (21 in Si or Ge), this method was 0.18 eV off on average, or 14% of the gap (35% at worst), and mostly too high, where guessing mid-gap is 26% off. Any that it didn't find in the gap (5) count as at its edge. That passed our mark. The tests of the method as it's run here weren't blind: the calculation, and our rules for which values count, were refined after results on those cases had been seen, though nothing was fitted to them. Formation energies were checked only for 8 interstitial 3d metals in Si, and were 0.43 eV (16%) from measured ones on average, and mostly too low.", "formation_energies": "They are VASP's, all raised by 0.03 eV, which is our DFT code's difference from it on single points at a charge of −2, each with its own elements. That is because VASP's PAW files here are lighter."}, "values": {"host_band_gap_in_HSE06_eV": 5.38, "stable_charges": [1, -1, -2, -3], "further_charges_may_be_stable": true, "transition_levels": [{"charges": "+1/-1", "above_valence_band_eV": 1.17, "below_conduction_band_eV": 4.21}, {"charges": "-1/-2", "above_valence_band_eV": 2.24, "below_conduction_band_eV": 3.14}, {"charges": "-2/-3", "above_valence_band_eV": 3.02, "below_conduction_band_eV": 2.36}], "formation_energy_with_fermi_level_at_valence_band_top_eV": {"+1": 3.01, "0": 4.25, "-1": 5.36, "-2": 7.6, "-3": 10.61}, "formation_energy_with_fermi_level_in_mid_gap_eV": 2.22, "growth_for_these_energies": {"favours_the_defect": "most", "chemical_potentials_from_elements_at_0_K_eV": {"Ag": 0.0, "Zr": -9.04}, "in_equilibrium_with": ["elemental Ag", "O₂ gas at 1000 K and 1 bar", "solid ZrO₂ from the Materials Project"]}, "unpaired_electrons": {"+1": 0, "-1": 0, "-2": 1, "-3": 0}, "capture_of_a_carrier": {"charge_before": -3, "captures": "hole", "zero_phonon_line_eV": 3.02, "relaxation_energy_eV": 0.94, "mean_phonon_energy_meV": 55, "huang_rhys_factor": null, "classical_barrier_to_nonradiative_capture_eV": 1.14, "emission_peak_if_radiative_eV": 2.07, "emission_width_at_300_K_eV": 0.6}}, "bader_charges": {"method": "Bader's partition of r²SCAN's density in our DFT code, on VASP's structures and spins, in units of e. They are usually much smaller than formal charges.", "by_the_cell's_charge": {"+1": {"guest": 1.24, "atom_that_it_replaces": 2.69, "nearest_neighbours": [{"element": "O", "count": 4, "mean_charge": -1.03, "in_the_perfect_crystal": -1.35}]}, "−1": {"guest": 1.24, "atom_that_it_replaces": 2.69, "nearest_neighbours": [{"element": "O", "count": 4, "mean_charge": -1.18, "in_the_perfect_crystal": -1.35}]}, "−2": {"guest": 1.03, "atom_that_it_replaces": 2.69, "nearest_neighbours": [{"element": "O", "count": 4, "mean_charge": -1.26, "in_the_perfect_crystal": -1.35}]}, "−3": {"guest": 0.69, "atom_that_it_replaces": 2.69, "nearest_neighbours": [{"element": "O", "count": 7, "mean_charge": -1.32, "in_the_perfect_crystal": -1.36}]}}}, "second_code": {"method": "Our DFT code repeated the stable states in r²SCAN as single points on VASP's structures and spins, with its own PAW files and its own energies of the elements. It then searched each for a lower electronic state, with the spin free and the atoms held. The structures, the band edges, any change in a larger supercell and any hydrogen-like estimate are taken from the first calculation, so those aren't checked.", "levels_above_valence_band": {"(+1/−1)": {"VASP_eV": 1.17, "dft_eV": 1.21, "difference_as_percent_of_the_gap": 0.6}, "(−1/−2)": {"VASP_eV": 2.24, "dft_eV": 2.27, "difference_as_percent_of_the_gap": 0.5}, "(−2/−3)": {"VASP_eV": 3.02, "dft_eV": 3.03, "difference_as_percent_of_the_gap": 0.2}}, "formation_energy_from_the_elements_in_mid_gap": {"VASP_eV": 11.24, "dft_eV": 11.26, "difference_as_percent": 0.2}, "search_by_charge": {"+1": "It found no state more than 0.05 eV lower.", "−1": "It found no state more than 0.05 eV lower.", "−2": "It found no state more than 0.05 eV lower.", "−3": "It found no state more than 0.05 eV lower."}}, "g0w0": {"method": "Our DFT code ran G₀W₀ from r²SCAN, without spin–orbit coupling, on the host's own cell, with a k-mesh of 3×3×3, and on the defect's closed shells, with the supercell's 72 sites and one k-point. A closed shell's quasiparticle gives the level with the atoms held, and our own code corrects that for the cell's size, taking its charge as a point. VASP's energy of the relaxation that follows is added where an electron leaves, and subtracted where one arrives. A level that takes several electrons at once is the mean of its steps. These levels weren't converged in the cell's size or checked against measurements, and a d or f level can depend strongly on the functional from which G₀W₀ starts.", "host's_gap_eV": 5.74, "levels": {"(+1/−1)": {"r²SCAN's_level_as_percent_of_HSE06's_gap": 22, "no_value_in_G₀W₀": "Some of the charge went to a band."}, "(−1/−2)": {"r²SCAN's_level_as_percent_of_HSE06's_gap": 42, "G₀W₀'s_level_above_its_valence_band_eV": 2.11, "as_percent_of_its_gap": 37, "steps": [{"from_charge": -1, "to_charge": -2, "G₀W₀'s_level_with_the_atoms_held_eV": 3.18, "r²SCAN's_relaxation_energy_eV": 1.04, "change_in_a_larger_supercell_eV": -0.02}]}, "(−2/−3)": {"r²SCAN's_level_as_percent_of_HSE06's_gap": 56, "G₀W₀'s_level_above_its_valence_band_eV": 2.96, "as_percent_of_its_gap": 52, "steps": [{"from_charge": -3, "to_charge": -2, "G₀W₀'s_level_with_the_atoms_held_eV": 1.99, "r²SCAN's_relaxation_energy_eV": 0.94, "change_in_a_larger_supercell_eV": 0.03}]}}}}, "HSE06": {"method": {"name": "HSE06 supercell at one k-point, with the atoms relaxed from where r²SCAN left them after a search in PBEsol, and corrected for its size, with r²SCAN's changes of energy in a larger supercell of 144 atoms", "program": "Our DFT code, after the semilocal runs in VASP 6.6.1, with our own scripts for the search, the relaxations and the size correction", "known_error": "As it's run here, against 33 measured levels of 4d and 5d metals on a site (21 in Si or Ge), this method was 0.12 eV off on average, or 10% of the gap (32% at worst), and mostly too high, where guessing mid-gap is 26% off. Any that it didn't find in the gap (6) count as at its edge. That passed our mark. The tests of the method as it's run here weren't blind: the calculation, and our rules for which values count, were refined after results on those cases had been seen, though nothing was fitted to them."}, "values": {"host_band_gap_eV": 5.45, "stable_charges": [1, -1, -2, -3], "transition_levels": [{"charges": "+1/-1", "above_valence_band_eV": 1.33, "below_conduction_band_eV": 4.12}, {"charges": "-1/-2", "above_valence_band_eV": 2.08, "below_conduction_band_eV": 3.36}, {"charges": "-2/-3", "above_valence_band_eV": 2.98, "below_conduction_band_eV": 2.47}], "capture_of_a_carrier": {"charge_before": -3, "captures": "hole", "zero_phonon_line_eV": 2.98, "relaxation_energy_eV": 1.12, "mean_phonon_energy_meV": 56, "huang_rhys_factor": null, "classical_barrier_to_nonradiative_capture_eV": 0.77, "emission_peak_if_radiative_eV": 1.86, "emission_width_at_300_K_eV": 0.66}, "further_charges_may_be_stable": true}}, "DD-RSH-CAM": {"method": {"name": "DD-RSH-CAM supercell at one k-point, with the atoms relaxed from where r²SCAN left them after a search in PBEsol, and corrected for its size, with r²SCAN's changes of energy in a larger supercell of 144 atoms", "program": "Our DFT code, after the semilocal runs in VASP 6.6.1, with our own scripts for the search, the relaxations and the size correction", "known_error": "As it's run here, against 31 measured levels of 4d and 5d metals on a site (21 in Si or Ge), this method was 0.17 eV off on average, or 13% of the gap (32% at worst), and mostly too high, where guessing mid-gap is 25% off. Any that it didn't find in the gap (6) count as at its edge. That passed our mark. It gave no value for 2 more. The tests of the method as it's run here weren't blind: the calculation, and our rules for which values count, were refined after results on those cases had been seen, though nothing was fitted to them."}, "values": {"host_band_gap_eV": 6.53, "stable_charges": [1, -1, -2, -3], "transition_levels": [{"charges": "+1/-1", "above_valence_band_eV": 2.04, "below_conduction_band_eV": 4.48}, {"charges": "-1/-2", "above_valence_band_eV": 2.4, "below_conduction_band_eV": 4.12}, {"charges": "-2/-3", "above_valence_band_eV": 3.45, "below_conduction_band_eV": 3.08}], "capture_of_a_carrier": {"charge_before": -3, "captures": "hole", "zero_phonon_line_eV": 3.45, "relaxation_energy_eV": 1.22, "mean_phonon_energy_meV": 59, "huang_rhys_factor": 20.7, "classical_barrier_to_nonradiative_capture_eV": 1.02, "emission_peak_if_radiative_eV": 2.23, "emission_width_at_300_K_eV": 0.7}, "further_charges_may_be_stable": true}}}, "formation_energy_from_the_elements_in_mid_gap": {"about": "The guest comes from its element at 0 K, and any atom that it replaces returns to its own, so no compound limits their chemical potentials. The Fermi level is in the middle of HSE06's gap, and each method has its own lowest charge there. The elements have r²SCAN's structures and magnetic orders in each method, but for weak moments and moves worth under 0.05 eV, and any change that r²SCAN found in a larger supercell is added in each. Unless it's noted otherwise, the r²SCAN and rev-vdW-DF2 values are VASP's, shifted by our DFT code's difference from it on single points in r²SCAN. The HSE06 value comes from the same code and supercells as its levels, with no dispersion forces. The rev-vdW-DF2 value comes from single points in VASP on r²SCAN's structures and spins, at each charge within 0.5 eV of the lowest in r²SCAN. HSE06's and rev-vdW-DF2's formation energies haven't been checked against measurements. HSE06's value rests on elemental Zr, and a hybrid is poorly suited to a metal with partly filled d bands.", "r²SCAN": {"program": "VASP, shifted towards our DFT code", "charge": -2, "energy_eV": 11.26}, "HSE06": {"program": "our DFT code", "charge": -2, "energy_eV": 11.5, "by_charge_with_fermi_level_at_valence_band_top_eV": {"+1": 12.21, "−1": 14.87, "−2": 16.95, "−3": 19.93}}, "rev-vdW-DF2": {"program": "VASP, shifted towards our DFT code", "charge": -2, "energy_eV": 10.81}, "agreement": {"on_the_sign": "they agree", "spread_eV": 0.69, "spread_as_percent_of_the_mean_size": 6}}, "explaining_quantities": {"about": "These are for the first supercell, and the charges that came out stable, except those whose energy is only an estimate. Each functional relaxes from the last one's structure, and stops once it's predicted to gain under 8 meV more (16 in r²SCAN, after its first step), so distances may be a few hundredths of an Å off its own minimum, or still the last one's. One k-point can split bonds that should be equal, by as much as 6% for a soft centre in a narrow gap, and so a splitting of that size doesn't show a real distortion. A guest's move off its site may be false too. Orbitals are Kohn–Sham ones at the supercell's one k-point, which misses the band edges, and count from that functional's own valence-band top with no correction for the cell's charge, so they aren't transition levels. The nearest atoms needn't all be bonded.", "host_band_edges_on_r²SCAN's_structure_with_the_mean_potentials_aligned": {"r²SCAN": {"valence_band_top_eV": 0.0, "conduction_band_bottom_eV": 4.29}, "HSE06": {"valence_band_top_eV": -0.7, "conduction_band_bottom_eV": 4.68}}, "host_static_permittivity_in_r²SCAN_principal_values": [15.5, 19.6, 21.4], "r²SCAN": {"moments_and_shares": "within VASP's atomic spheres", "nearest_atoms_of_the_replaced_atom_Å": {"O": [2.06, 2.07, 2.15, 2.16, 2.18, 2.26, 2.27]}, "by_charge": {"+1": {"nearest_atoms_Å": {"O": [1.98, 1.98, 1.99, 2.05, 2.64, 2.84, 2.92]}, "guest_off_its_site_Å": 0.63, "largest_move_of_a_host_atom_Å": 1.03, "the_cell's_moment_μB": 0, "highest_filled_orbital": {"eV": -0.01, "percent_on_the_guest": 3}, "lowest_empty_orbital": {"eV": 1.51, "percent_on_the_guest": 42}}, "-1": {"no_atom_moved_in_this_functional": true, "nearest_atoms_Å": {"O": [1.97, 1.98, 2.01, 2.05, 2.84, 2.94, 3.0]}, "guest_off_its_site_Å": 0.72, "largest_move_of_a_host_atom_Å": 0.24, "the_cell's_moment_μB": 0, "highest_filled_orbital": {"eV": 0.03, "percent_on_the_guest": 2}, "lowest_empty_orbital": {"eV": 1.58, "percent_on_the_guest": 42}}, "-2": {"no_atom_moved_in_this_functional": true, "nearest_atoms_Å": {"O": [2.07, 2.07, 2.11, 2.23, 2.72, 2.76, 2.84]}, "guest_off_its_site_Å": 0.53, "largest_move_of_a_host_atom_Å": 0.23, "the_cell's_moment_μB": 1, "moment_on_the_guest_μB": 0.47, "highest_filled_orbital": {"eV": 1.08, "percent_on_the_guest": 42}, "lowest_empty_orbital": {"eV": 2.08, "percent_on_the_guest": 52}}, "-3": {"nearest_atoms_Å": {"O": [2.26, 2.27, 2.31, 2.44, 2.47, 2.49, 2.5]}, "guest_off_its_site_Å": 0.09, "largest_move_of_a_host_atom_Å": 0.28, "the_cell's_moment_μB": 0, "highest_filled_orbital": {"eV": 1.91, "percent_on_the_guest": 67}, "lowest_empty_orbital": {"eV": 4.52, "percent_on_the_guest": 0}}}}, "HSE06": {"moments_and_shares": "Hirshfeld's and Voronoi's, in our DFT code", "nearest_atoms_of_the_replaced_atom_Å": {"O": [2.05, 2.06, 2.14, 2.16, 2.17, 2.26, 2.27]}, "by_charge": {"+1": {"nearest_atoms_Å": {"O": [1.97, 2.01, 2.63, 2.86, 2.93]}, "guest_off_its_site_Å": 0.64, "largest_move_of_a_host_atom_Å": 1.02, "the_cell's_moment_μB": 0, "highest_filled_orbital": {"eV": -0.02, "percent_on_the_guest": 2}, "lowest_empty_orbital": {"eV": 2.81, "percent_on_the_guest": 39}}, "-1": {"nearest_atoms_Å": {"O": [1.97, 1.99, 2.02, 2.84, 2.95, 2.97]}, "guest_off_its_site_Å": 0.72, "largest_move_of_a_host_atom_Å": 0.23, "the_cell's_moment_μB": 0, "highest_filled_orbital": {"eV": 0.01, "percent_on_the_guest": 1}, "lowest_empty_orbital": {"eV": 2.84, "percent_on_the_guest": 40}}, "-2": {"nearest_atoms_Å": {"O": [2.06, 2.06, 2.11, 2.22, 2.7, 2.76, 2.82]}, "guest_off_its_site_Å": 0.51, "largest_move_of_a_host_atom_Å": 0.23, "the_cell's_moment_μB": 1, "moment_on_the_guest_μB": 0.52, "highest_filled_orbital": {"eV": 0.91, "percent_on_the_guest": 32}, "lowest_empty_orbital": {"eV": 3.33, "percent_on_the_guest": 50}}, "-3": {"nearest_atoms_Å": {"O": [2.26, 2.26, 2.31, 2.45, 2.48, 2.5, 2.5]}, "guest_off_its_site_Å": 0.1, "largest_move_of_a_host_atom_Å": 0.29, "the_cell's_moment_μB": 0, "highest_filled_orbital": {"eV": 1.78, "percent_on_the_guest": 56}, "lowest_empty_orbital": {"eV": 5.69, "percent_on_the_guest": 0}}}}, "DD-RSH-CAM": {"moments_and_shares": "Hirshfeld's and Voronoi's, in our DFT code", "nearest_atoms_of_the_replaced_atom_Å": {"O": [2.05, 2.06, 2.13, 2.15, 2.16, 2.26, 2.28]}, "by_charge": {"+1": {"nearest_atoms_Å": {"O": [1.96, 2.01, 2.64, 2.87, 2.92]}, "guest_off_its_site_Å": 0.64, "largest_move_of_a_host_atom_Å": 1.03, "the_cell's_moment_μB": 0, "highest_filled_orbital": {"eV": -0.02, "percent_on_the_guest": 1}, "lowest_empty_orbital": {"eV": 3.91, "percent_on_the_guest": 40}}, "-1": {"nearest_atoms_Å": {"O": [1.93, 1.98, 2.0, 2.86, 3.0, 3.0]}, "guest_off_its_site_Å": 0.75, "largest_move_of_a_host_atom_Å": 0.24, "the_cell's_moment_μB": 0, "highest_filled_orbital": {"eV": 0.01, "percent_on_the_guest": 0}, "lowest_empty_orbital": {"eV": 4.01, "percent_on_the_guest": 41}}, "-2": {"nearest_atoms_Å": {"O": [2.06, 2.06, 2.11, 2.22, 2.69, 2.78, 2.8]}, "guest_off_its_site_Å": 0.5, "largest_move_of_a_host_atom_Å": 0.23, "the_cell's_moment_μB": 1, "moment_on_the_guest_μB": 0.56, "highest_filled_orbital": {"eV": 0.59, "percent_on_the_guest": 25}, "lowest_empty_orbital": {"eV": 4.61, "percent_on_the_guest": 54}}, "-3": {"nearest_atoms_Å": {"O": [2.27, 2.27, 2.32, 2.48, 2.48, 2.5, 2.51]}, "guest_off_its_site_Å": 0.11, "largest_move_of_a_host_atom_Å": 0.29, "the_cell's_moment_μB": 0, "highest_filled_orbital": {"eV": 1.49, "percent_on_the_guest": 50}, "lowest_empty_orbital": {"eV": 6.78, "percent_on_the_guest": 0}}}}}, "structure": {"host": {"relaxed_in": "r²SCAN", "relaxed_by": "our DFT code", "cell": {"a": 5.133, "b": 5.204, "c": 5.312, "alpha": 89.89, "beta": 80.57, "gamma": 89.85}, "sites": [["Hf", "2i", 0.2229, 0.4587, 0.2084], ["Zr", "2i", 0.2246, 0.0427, 0.7095], ["O", "2i", 0.0505, 0.7554, 0.9784], ["O", "2i", 0.052, 0.7403, 0.4782], ["O", "2i", 0.4289, 0.167, 0.3435], ["O", "2i", 0.4318, 0.3345, 0.8447]], "starting_structure": "an ordered model of a disordered alloy, made by putting other elements into a structure from the Materials Project or the Crystallography Open Database and relaxing it with the learned potential PET-OMat"}, "defect_in_r²SCAN": {"supercell_vectors_Å": [[-6.006, 5.199, -5.218], [-6.042, -5.209, -5.214], [-3.35, 0.023, 10.493]], "the_16_nearest_atoms_from_the_guest_by_charge_Å": {"+1": [["O", 0.77, 1.6, -0.86], ["O", -0.95, -1.48, 0.91], ["O", 1.51, -0.99, -0.84], ["O", -1.27, 1.18, 1.09], ["O", 0.74, 1.16, -2.26], ["O", -1.5, -1.57, -1.83], ["O", -1.99, 1.3, -1.7], ["O", 1.28, 0.75, 2.69], ["O", 1.86, -1.88, 1.76], ["Hf", 0.1, 2.37, 2.2], ["Zr", -2.06, -0.37, 2.53], ["Hf", -2.51, -2.51, -0.18], ["Zr", 2.25, -0.37, -2.76], ["Hf", -2.46, 2.66, -0.19], ["Hf", 0.16, -2.98, 2.08], ["Hf", 2.61, -2.56, -0.13]], "-1": [["O", 0.88, 1.76, 0.02], ["O", 1.52, -0.94, -0.84], ["O", -1.01, -1.54, 0.79], ["O", -1.4, 1.1, 1.02], ["O", 0.41, 0.71, -2.72], ["O", -1.52, -1.66, -1.9], ["O", -2.07, 1.3, -1.74], ["Hf", 0.19, 2.29, 1.99], ["O", 1.32, 0.72, 2.65], ["O", 1.84, -1.92, 1.69], ["Zr", -2.12, -0.41, 2.43], ["Zr", 2.06, -0.34, -2.84], ["Hf", 0.13, -3.02, 1.98], ["Hf", -2.54, -2.56, -0.25], ["Hf", -2.5, 2.62, -0.26], ["Hf", 2.61, -2.57, -0.2]], "-2": [["O", 1.65, -1.0, -0.74], ["O", 0.96, 1.83, 0.21], ["O", -0.98, -1.55, 1.05], ["O", -1.42, 1.19, 1.25], ["O", 0.49, 0.72, -2.58], ["O", -1.43, -1.63, -1.71], ["O", -1.98, 1.31, -1.56], ["Hf", 0.25, 2.27, 2.13], ["O", 1.39, 0.73, 2.83], ["O", 1.92, -1.9, 1.87], ["Zr", -2.02, -0.37, 2.59], ["Zr", 2.15, -0.35, -2.66], ["Hf", -2.46, -2.53, -0.04], ["Hf", -2.4, 2.63, -0.06], ["Hf", 0.2, -2.97, 2.16], ["O", 0.93, -3.57, 0.23]], "-3": [["O", 1.22, 1.77, 0.69], ["O", 1.97, -1.06, -0.37], ["O", -0.73, -1.57, 1.53], ["O", -1.21, -1.67, -1.31], ["O", 0.76, 0.72, -2.24], ["O", -1.24, 1.26, 1.76], ["O", -1.76, 1.33, -1.18], ["Zr", 2.41, -0.38, -2.21], ["Hf", -2.19, -2.52, 0.41], ["Hf", -2.13, 2.6, 0.38], ["Hf", 0.5, 2.22, 2.52], ["Zr", -2.6, -0.36, -2.2], ["Zr", -1.74, -0.36, 2.99], ["Hf", -0.44, 2.2, -2.68], ["O", -3.38, -1.0, -0.27], ["O", 2.19, -1.93, 2.3]]}}}, "notes": {"on all the methods": ["Charges from +1 to −3 were calculated, in a supercell of 72 atoms whose images lie 9.5 Å apart. There, at one mean-value k-point, away from Γ, VASP relaxed 132 defect structures with PBEsol, and then, with r²SCAN, the best at each charge that the defect held. A relaxation stops, often at its first step in the second functional, once it is predicted to gain under 4 meV more in the first or 8 meV in the second (16 after its first step), and that gain is counted. One that runs out of steps may have up to 50 meV left. The size correction (after Kumagai and Oba) uses a static permittivity of 16 to 21 by axis. Of the structures in PBEsol, 52 began from random distortions, at charges of +1, 0, −1, −2 and −3, and two of these came to no usable end. Where PBEsol left other forms near the best there, the lowest few were relaxed in r²SCAN too. Next, nine in PBEsol began from the best structure of a nearby charge. Last, at +1, 16 in PBEsol began with two of the host's O atoms joined, which led to a lower state at a charge of +1. That stage, with its finds carried to nearby charges, lowered the first supercell's own state by 0.37 eV at +1.", "Only the nearest neighbours are listed, so longer bonds may be left out.", "Every value leaves out spin–orbit coupling, which in r²SCAN hardly changes the host's gap.", "The host was relaxed with its symmetry kept. On a coarser k-mesh that both codes took, VASP's gap with the supercell's PAW files differs from our DFT code's in HSE06 by −0.027 eV (−0.5%), and in DD-RSH-CAM by −0.047 eV (−0.7%). The conduction-band bottom is set by our DFT code's gap, so depths below it from VASP's cells would change by as much against VASP's own.", "DD-RSH-CAM's share of exact exchange comes from the electronic permittivity in r²SCAN, and wasn't made self-consistent. Fitted to the screening in the random-phase approximation on r²SCAN's bands, its inverse range is 1.49 Å⁻¹.", "The search can still miss a lower structure. In 91 settled defects of a random sample, twelve further random starting structures at each charge that they held lowered the least energy at some Fermi level by over 0.1 eV in 11, in r²SCAN's first supercell. The median of those falls was 0.4 eV (17% of the gap), and the largest 1.9 eV. Counting unstable charges too, 27 of 424 states fell by over 0.1 eV. This record's values include no such further random structures.", "At a charge of +1, the search's last stage replaced its earlier state, for a gain of under 0.5 eV. That earlier state could still be the lower in a larger supercell or a hybrid.", "To scale any error here, 0.1 eV is 1.9% of this crystal's gap in HSE06. The tests and other runs of ours that the methods' notes cite mostly used earlier builds of the programs."], "on r²SCAN": ["Aligned by the mean electrostatic potential, HSE06's valence-band top lies 0.70 eV below r²SCAN's, and its conduction-band bottom 0.39 eV above r²SCAN's, whose gap is 4.29 eV with the supercell's settings. Unless it is said below, a deep level stays put while those edges move, so its depth changes by that edge's shift.", "With r²SCAN, VASP also relaxed the states that are stable or nearly so in a larger supercell, of 144 atoms whose images lie 12.4 Å apart, and corrected them likewise. That changed their energies by +0.13 eV at +1, +0.05 eV at 0, +0.04 eV at −1, +0.02 eV at −2 and +0.05 eV at −3. The results include those changes, while the structures and the relaxation that follows a capture are the first cell's. Any other charge takes the change of the nearest one that was repeated. Counting from the valence-band top, the first cell alone gave (+1/−1) at 1.22 eV; (−1/−2) at 2.26 eV; (−2/−3) at 2.98 eV.", "The level (+1/−1) takes more than one electron at once, but there the charge 0 lies 0.06 eV higher, so near that a negative U isn't shown.", "At a charge of −3, it has 7 O at 2.26 to 2.50 Å, where Zr had 7 O at 2.05 to 2.27 Å. At a charge of −2, with one unpaired electron and 48% of the atoms' spin on one Ag, it has 4 O at 2.07 to 2.23 Å, where Zr had 7 O at 2.05 to 2.27 Å (of which 3 O are now 2.72 to 2.84 Å away), and lies 0.5 Å off the site. At a charge of −1, it has 4 O at 1.97 to 2.05 Å, where Zr had 7 O at 2.05 to 2.27 Å (of which 3 O are now 2.84 to 3.00 Å away), and lies 0.7 Å off the site. At a charge of +1, it has 4 O at 1.98 to 2.05 Å, where Zr had 7 O at 2.05 to 2.27 Å (of which 3 O are now 2.64 to 2.92 Å away), and lies 0.6 Å off the site, and one O atom has moved 1.0 Å off its site, and two O have formed a bond of 1.46 Å.", "At a charge of −3 the defect can capture a hole from the valence-band top, which frees 3.02 eV. The atoms then move, by 5.4 amu^½ Å in mass-weighted distance, and give 0.94 eV to phonons, so the emission peaks at 2.07 eV. Of that relaxation, 0.29 eV is the correction for the cell's size, mostly for the ions' polarisation beyond it. The motion and its forces are only those within the cell. By the forces that set off that motion, the phonons' mean energy is 55 meV. That makes the band 0.53 eV wide at half its height in the cold, and 0.60 eV at 300 K. The two states' parabolas cross 1.1 eV up, which is the classical barrier to capture without light. Any error in HSE06's gap passes into these energies. Stiff modes rule the phonons' mean energy, and far softer ones the atoms' motion, so that Huang–Rhys factor can't be trusted. This isn't the light of a transition within Ag's own d or f shells, which wasn't calculated. The hole is taken from its band's edge, though by this method it first traps itself in this crystal, by 0.35 eV, which would lower the zero-phonon line by as much. In our tests of an earlier version of this method in GaN, emission peaks were 0.15 to 0.9 eV too low, or 4 to 26% of its gap.", "Where Ag has a partly filled d or f shell, its levels are less sure, since r²SCAN misplaces such a shell.", "O₂ is taken as no richer than at 1000 K and 1 bar, and all else is at 0 K. With the Fermi level less than 1.84 eV below the conduction-band bottom its energy is below zero, so it would form until it had pushed the Fermi level back.", "HSE06 often makes so wide a gap too narrow, by a few tenths of an eV or, in the widest, by over 2 eV, so levels may lie further from one edge or both than is given, and one just inside the true gap may be missed. The edges' error also passes into the formation energies of charged states, and of those with a shallow or localised carrier.", "The chemical potentials rest on energies at 0 K in r²SCAN, by our DFT code, of the elements, the host and any competing phases, each relaxed within its symmetry and searched for lower magnetic states in small cells. Those phases were picked from lists of known and predicted crystals by earlier calculations and learned potentials' estimates, so one may have been missed. Unmeasured cells that seem to be only the host with a little of the guest weren't counted."], "on HSE06": ["Our DFT code then relaxed the perfect cell and six of the defect's structures in HSE06, on the same lattice. The perfect cell's atoms moved by up to 0.02 Å, which gained 0.10 eV, and the defect's structures were given the same moves beforehand. The valence-band top and the gap of 5.45 eV are HSE06's by our DFT code for the crystal's own cell, whose atoms were relaxed likewise, but on a k-mesh and with its symmetry kept. That widened the gap by 0.07 eV.", "At each structure's end our DFT code searched for a lower electronic state, with the net spin free. The atoms were held in that search, so it can miss a state that is lower only once they have moved. For the states that count it found none more than 0.03 eV lower.", "With r²SCAN, VASP also relaxed the states that are stable or nearly so in a larger supercell, of 144 atoms whose images lie 12.4 Å apart, and corrected them likewise. That changed their energies by +0.13 eV at +1, +0.05 eV at 0, +0.04 eV at −1, +0.02 eV at −2 and +0.05 eV at −3. HSE06 wasn't run in that cell, and its energies at those charges are given the same changes. Any other charge takes the change of the nearest one that was repeated.", "As the Fermi level rises through the gap, the defect's charge goes from +1 to −1, then −2, then −3. (+1/−1) lies 1.33 eV above the valence-band top and 4.12 eV below the conduction-band bottom. It takes more than one electron at once (negative U), and there the charge 0 lies 0.51 eV higher. (−1/−2) lies 2.08 eV above the valence-band top and 3.36 eV below the conduction-band bottom. (−2/−3) lies 2.98 eV above the valence-band top and 2.47 eV below the conduction-band bottom.", "Counting from the valence-band top, the study from r²SCAN's energies, in HSE06's gap of 5.38 eV on r²SCAN's structure, has (+1/−1) at 1.17 eV; (−1/−2) at 2.24 eV; (−2/−3) at 3.02 eV.", "At a charge of −3, it has 7 O at 2.26 to 2.50 Å, where Zr had 7 O at 2.04 to 2.27 Å. At a charge of −2, with one unpaired electron and 51% of the atoms' spin on one Ag, it has 4 O at 2.06 to 2.22 Å, where Zr had 7 O at 2.04 to 2.27 Å (of which 3 O are now 2.70 to 2.82 Å away), and lies 0.5 Å off the site.", "The defect's own relaxation in HSE06 gained 0.04 eV at +1, 0.05 eV at 0, 0.02 eV at −1, 0.01 eV at −2 and 0.01 eV at −3.", "At a charge of −3 the defect can capture a hole from the valence-band top, which frees 2.98 eV. The atoms then move, by 5.2 amu^½ Å in mass-weighted distance, and give 1.12 eV to phonons, so the emission peaks at 1.86 eV. Of that relaxation, 0.35 eV is the correction for the cell's size, mostly for the ions' polarisation beyond it. The motion and its forces are only those within the cell. By the forces that set off that motion, the phonons' mean energy is 56 meV. That makes the band 0.59 eV wide at half its height in the cold, and 0.66 eV at 300 K. The two states' parabolas cross 0.77 eV up, which is the classical barrier to capture without light. Any error in HSE06's gap passes into these energies. Stiff modes rule the phonons' mean energy, and far softer ones the atoms' motion, so that Huang–Rhys factor can't be trusted. This isn't the light of a transition within Ag's own d or f shells, which wasn't calculated. This hybrid's light, as it's calculated here, wasn't checked against measurement.", "Where Ag has a partly filled d or f shell, its levels are less sure, since its starting structures and spins come from semilocal functionals, and a hybrid too can misplace such a shell.", "HSE06 often makes so wide a gap too narrow, by a few tenths of an eV or, in the widest, by over 2 eV, so levels may lie further from one edge or both than is given, and one just inside the true gap may be missed.", "The search didn't go past a charge of +1, at which two O are bonded to each other. Such a state can often take a further hole, so a higher charge may be stable."], "on DD-RSH-CAM": ["Our DFT code then relaxed the perfect cell and six of the defect's structures in DD-RSH-CAM, on the same lattice. The perfect cell's atoms moved by up to 0.06 Å, which gained 0.20 eV, and the defect's structures were given the same moves beforehand. The valence-band top and the gap of 6.53 eV are DD-RSH-CAM's by our DFT code for the crystal's own cell, whose atoms were relaxed likewise, but on a k-mesh and with its symmetry kept. That widened the gap by 0.14 eV. DD-RSH-CAM's share of exact exchange falls from 100% at short range to 21% at long range, which is the inverse of the crystal's electronic permittivity, and is half way between at 0.3 Å. Where a band edge is made of d levels whose shell isn't full, DD-RSH-CAM's gap can be far too wide: by 1 to 3 eV in the monoxides from MnO to NiO (Liu et al., 2020, J. Phys.: Condens. Matter 32, 015502). In our tests it is 0.7 eV too wide in TiO₂, whose shell is empty, and in LiCoO₂, whose cobalt has no moment, it is 6.5 eV where HSE06 gives 4.2.", "At each structure's end our DFT code searched for a lower electronic state, with the net spin free. The atoms were held in that search, so it can miss a state that is lower only once they have moved. For the states that count it found none more than 0.03 eV lower.", "With r²SCAN, VASP also relaxed the states that are stable or nearly so in a larger supercell, of 144 atoms whose images lie 12.4 Å apart, and corrected them likewise. That changed their energies by +0.13 eV at +1, +0.05 eV at 0, +0.04 eV at −1, +0.02 eV at −2 and +0.05 eV at −3. DD-RSH-CAM wasn't run in that cell, and its energies at those charges are given the same changes. Any other charge takes the change of the nearest one that was repeated.", "As the Fermi level rises through the gap, the defect's charge goes from +1 to −1, then −2, then −3. (+1/−1) lies 2.04 eV above the valence-band top and 4.48 eV below the conduction-band bottom. It takes more than one electron at once (negative U), and there the charge 0 lies 0.51 eV higher. (−1/−2) lies 2.40 eV above the valence-band top and 4.12 eV below the conduction-band bottom. (−2/−3) lies 3.45 eV above the valence-band top and 3.08 eV below the conduction-band bottom.", "Counting from the valence-band top, the study from r²SCAN's energies, in HSE06's gap of 5.4 eV, has (+1/−1) at 1.17 eV; (−1/−2) at 2.24 eV; (−2/−3) at 3.02 eV. That puts (+1/−1) 4.21 eV, (−1/−2) 3.14 eV and (−2/−3) 2.36 eV below HSE06's conduction-band bottom.", "At a charge of −3, it has 7 O at 2.27 to 2.51 Å, where Zr had 7 O at 2.04 to 2.28 Å. At a charge of −2, with one unpaired electron and 55% of the atoms' spin on one Ag, it has 4 O at 2.06 to 2.22 Å, where Zr had 7 O at 2.04 to 2.28 Å (of which 3 O are now 2.69 to 2.80 Å away), and lies 0.5 Å off the site. At a charge of −1, it has 4 O at 1.93 to 2.00 Å, where Zr had 7 O at 2.04 to 2.28 Å (of which 3 O are now 2.86 to 3.00 Å away), and lies 0.7 Å off the site.", "The defect's own relaxation in DD-RSH-CAM gained 0.07 eV at +1, 0.30 eV at 0, 0.05 eV at −1, 0.02 eV at −2 and 0.03 eV at −3.", "At a charge of −3 the defect can capture a hole from the valence-band top, which frees 3.45 eV. The atoms then move, by 5.1 amu^½ Å in mass-weighted distance, and give 1.22 eV to phonons, so the emission peaks at 2.23 eV. Of that relaxation, 0.34 eV is the correction for the cell's size, mostly for the ions' polarisation beyond it. The motion and its forces are only those within the cell. By the forces that set off that motion, the phonons' mean energy is 59 meV, and so the Huang–Rhys factor is 21. That makes the band 0.63 eV wide at half its height in the cold, and 0.70 eV at 300 K. The two states' parabolas cross 1.0 eV up, which is the classical barrier to capture without light. Any error in DD-RSH-CAM's gap passes into these energies. Stiff modes rule the phonons' mean energy, so the Huang–Rhys factor is a lower bound. This isn't the light of a transition within Ag's own d or f shells, which wasn't calculated. This hybrid's light, as it's calculated here, wasn't checked against measurement.", "Where Ag has a partly filled d or f shell, its levels are less sure, since its starting structures and spins come from semilocal functionals, and a hybrid too can misplace such a shell.", "The search didn't go past a charge of +1, at which two O are bonded to each other. Such a state can often take a further hole, so a higher charge may be stable."]}, "run_times": ["HSE06 single point, with a search for lower states, in our DFT code, 2 runs (72 atoms): 518 to 1,915 s each on 8 vCPUs (AMD EPYC, Intel Xeon).", "HSE06 relaxation, with a search for lower states, in our DFT code, 7 runs (72 atoms): 307 to 3,050 s each on 8 vCPUs (AMD EPYC, Intel Xeon).", "HSE06 band edges of the host in our DFT code (12 atoms): 26 s on 16 vCPUs (AMD EPYC).", "HSE06 relaxation of the host's own cell in our DFT code (12 atoms): 180 s on 8 vCPUs (Intel Xeon).", "HSE06 band edges of the host in our DFT code (12 atoms): 40 s on 8 vCPUs (AMD EPYC).", "DD-RSH-CAM single point, with a search for lower states, in our DFT code, 2 runs (72 atoms): 738 to 918 s each on 8 vCPUs (AMD EPYC).", "DD-RSH-CAM relaxation, with a search for lower states, in our DFT code, 7 runs (72 atoms): 609 to 3,232 s each on 8 vCPUs (AMD EPYC, Intel Xeon).", "DD-RSH-CAM band edges of the host in our DFT code (12 atoms): 32 s on 16 vCPUs (AMD EPYC).", "DD-RSH-CAM relaxation of the host's own cell in our DFT code (12 atoms): 278 s on 8 vCPUs (Intel Xeon).", "DD-RSH-CAM band edges of the host in our DFT code (12 atoms): 132 s on 8 vCPUs (AMD EPYC).", "HSE06 single point of a reference in our DFT code, 2 runs (1 to 2 atoms): 16 to 41 s each on 8 vCPUs (AMD EPYC).", "r²SCAN single point, with a search for lower states, in our DFT code, 5 runs (72 atoms): 38 to 76 s each on 8 vCPUs (AMD EPYC).", "r²SCAN single point of a reference in our DFT code, 2 runs (1 to 2 atoms): 4 to 8 s each on 8 vCPUs (AMD EPYC).", "G₀W₀ of the host in our DFT code (12 atoms): 14 s on 16 vCPUs (AMD EPYC).", "G₀W₀ of a doped supercell in our DFT code, 3 runs (72 atoms): 83 to 173 s each on 16 vCPUs (AMD EPYC, Intel Xeon)."]}